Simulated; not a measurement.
{"formula": "Mg2InAl", "space_group": "R-3m", "property": "electric field gradients and quadrupole couplings", "method": {"name": "r²SCAN", "program": "dft", "known_error": "In our tests on 74 crystals, 83 quadrupole couplings of various elements lay typically 10% from the measured ones, and within 25% four times in five, though small ones can be far off."}, "notes": ["The gradients are for atoms at rest. Vzz is the tensor's principal value of largest size. A coupling is the size of eQVzz/h, for the isotope's tabulated quadrupole moment Q (Stone, IAEA, INDC(NDS)-0833, 2021).", "Spin–orbit coupling is left out, which can move the gradients at and beside In. In our tests it moved some heavy elements' by next to nothing, and Bi's in Bi₂Se₃ by over half."], "caution": "Some of these results are doubtful; see the notes after them.", "values": {"sites": {"Mg": {"Vzz_1e21_V_per_m2": -0.19, "asymmetry": 0.0, "isotope": "25Mg", "quadrupole_coupling_size_MHz": 0.924, "highest_NQR_line_MHz": 0.277}, "In": {"Vzz_1e21_V_per_m2": -11.4, "asymmetry": 0.0, "isotope": "115In", "quadrupole_coupling_size_MHz": 213, "highest_NQR_line_MHz": 35.5}, "Al": {"Vzz_1e21_V_per_m2": -2.34, "asymmetry": 0.0, "Vzz_axis": "along c", "isotope": "27Al", "quadrupole_coupling_size_MHz": 8.29, "highest_NQR_line_MHz": 2.49}}}, "structure": {"cell": {"a": 3.211, "c": 28.706}, "sites": [["Mg", "6c", 0, 0, 0.2465], ["In", "3a", 0, 0, 0], ["Al", "3b", 0, 0, 0.5]], "relaxed_in": "r²SCAN", "starting_structure": "a calculated one from the Alexandria database"}, "ground_state": {"method": "r²SCAN", "program": "dft", "energy_above_hull_meV_per_atom": 94, "magnetic_order": "none"}, "notes_on_the_results": {"notes": ["By Löwdin's projections, Al's p orbital along the axis of Vzz holds 1.20 electrons, and the two across it 0.75 each on average. These counts move charge from anions to cations, so they compare only between sites with like neighbours, and to about 0.03 electron. In our tests such counts followed large changes of a gradient, but not always those of about 10%.", "At Mg and In, a coarser mesh of k-points may change the gradient by up to a quarter, or by 0.04 × 10²¹ V/m² where it is small."]}, "run_times": {"this_property": ["r²SCAN single point with electric field gradients, 2 runs (4 atoms): 13 s (5,292 k-points) and 14 s (12,250 k-points) on 16 vCPUs (Intel Xeon).", "r²SCAN single point (4 atoms, 2,646 k-points): 28 s on 4 vCPUs (Intel Xeon).", "Together these used 9.1 vCPU-minutes."]}}